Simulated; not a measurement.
{"formula": "LiCuInF6", "space_group": "P4_2nm", "property": "relaxed structure and formation energy", "method": {"name": "r²SCAN", "program": "dft", "known_error": "On oxides and halides in our tests, it missed measured formation enthalpies by 0.07 eV per atom and volumes by 1% on average. Its competing phases and elements may have used any of our builds. Put on one zero, their energies agreed within 0.13 meV per atom in nine of ten, but about one magnetic run in fifty ended in another state."}, "notes": ["A learned potential took the relaxation's first steps, and DFT finished it. No distortion of lower symmetry was looked for, except any that an order of spins or orbitals brings, so the crystal may be unstable against one.", "The hull is built from a list of measured and predicted phases of these elements, in the same method. Most of those were relaxed by a learned potential and then loosely by DFT, which in a few left the potential's cell as it was.", "In our tests the cohesive energies of 22 transition metals missed by 0.4 eV per atom on average, and a compound carries its elements' errors in proportion.", "A label such as F1 counts that element's sites, in the structure's order.", "The formation energy is relative to bcc Li, fcc Cu, tetragonal In and F₂ molecules.", "Our list of phases has no other structure of this formula, so none was compared.", "Its gap is called direct or indirect in the zone of the magnetic cell, which is twice as large as the crystal's primitive cell and folds its bands.", "r²SCAN can choose the wrong magnetic order, or give one to a crystal that really has none."], "caution": "Some of these results are doubtful; see the notes after them.", "structure": {"cell": {"a": 4.679, "c": 9.654}, "sites": [["Li", "2a", 0, 0, 0], ["Cu", "2a", 0, 0, 0.3283], ["In", "2a", 0, 0, 0.6596], ["F", "4c", 0.1915, 0.1915, 0.1595], ["F", "4c", 0.2027, 0.2027, 0.4939], ["F", "4c", 0.2102, 0.2102, 0.8262]], "relaxed_in": "r²SCAN", "before_relaxation": {"source": "a calculated one from the Alexandria database", "space_group": "P4_2nm", "cell": {"a": 4.819, "c": 9.619}, "sites": [["Li", "2a", 0, 0, 0], ["Cu", "2a", 0, 0, 0.3308], ["In", "2a", 0, 0, 0.6647], ["F", "4c", 0.1913, 0.1913, 0.1653], ["F", "4c", 0.1974, 0.1974, 0.4947], ["F", "4c", 0.2023, 0.2023, 0.8317]]}}, "values": {"formation_energy_eV_per_atom": -2.551, "energy_above_hull_meV_per_atom": 28, "cohesive_energy_eV_per_atom": 4.01, "band_gap_eV": 1.12, "gap_is_direct": true, "least_direct_gap_eV": 1.12, "density_g_per_cm3": 4.7, "volume_Å3_per_atom": 11.74, "magnetic_order": "antiferromagnetic", "kind_of_order_is_decided_in_this_method": true, "net_moment_μB_per_formula_unit": 0.0, "dimensions_of_bonding": 3, "is_polar": true, "nearest_neighbours_Å": {"Cu–F": 1.92, "Li–F": 1.97, "In–F": 2.04}, "neighbours": {"Li": "6 F (2 at 1.97, 2 at 1.99 and 2 at 2.18 Å) [LiF₆ octahedron, uneven bonds, angles 79 to 101°]", "Cu": "6 F (2 at 1.92, 2 at 2.06 and 2 at 2.09 Å) [CuF₆ octahedron, angles 76 to 102°]", "In": "6 F (2 at 2.04, 2 at 2.09 and 2 at 2.13 Å) [InF₆ octahedron, angles 80 to 99°]", "F1": "1 Li at 1.99 Å, 1 In at 2.04 Å and 1 Cu at 2.06 Å", "F2": "1 Li at 1.97 Å, 1 In at 2.09 Å and 1 Cu at 2.09 Å", "F3": "1 Cu at 1.92 Å, 1 In at 2.13 Å and 1 Li at 2.18 Å"}, "shortest_distances_of_other_pairs_Å": {"Li–Cu": 3.17, "Cu–In": 3.2, "Li–In": 3.29}, "lowest_mixture_of_other_formulas": [{"formula": "LiInF4", "space_group": "I4_1/a", "share_of_atoms": 0.667, "formation_energy_eV_per_atom": -2.953, "structure_is_from": "our own calculations"}, {"formula": "CuF2", "space_group": "P2_1/c", "share_of_atoms": 0.333, "formation_energy_eV_per_atom": -1.833, "structure_is_from": "the Materials Project"}], "energy_above_that_mixture_meV_per_atom": 28}, "notes_on_the_results": {"notes": ["Through its 6 F, Li shares edges with 1 Cu and 1 In, and corners with 4 Cu and 4 In. Through its 6 F, Cu shares edges with 1 Li and 1 In, and corners with 4 Li and 4 In. Through its 6 F, In shares edges with 1 Li and 1 Cu, and corners with 4 Li and 4 Cu.", "Without a U, the gap in r²SCAN of a compound with moments on an open d shell can be several times too narrow."]}, "run_times": {"relaxation_and_ground_state": ["The learned potential PET-MAD, first guess at the structure, which DFT may not use (18 atoms): 14 s on 4 vCPUs (AMD EPYC).", "r²SCAN single point, 7 runs (18 atoms): from 22 s (100 k-points, light settings) to 78 s (192 k-points, spin-polarised) on 4 vCPUs (Intel Xeon), summing to 5.1 min.", "r²SCAN single point, 8 runs (spin-polarised): from 12 s (36 atoms, 75 k-points, light settings) to 61 s (36 atoms, 96 k-points) on 16 vCPUs, summing to 3.3 min.", "r²SCAN relaxation (18 atoms, 100 k-points, spin-polarised, 6 steps): 23 s on 16 vCPUs (Intel Xeon).", "r²SCAN single point with band energies, 2 runs (36 atoms, 96 k-points, spin-polarised): 86 s (bands at 25 k-points) and 2.5 min (bands at 81 k-points) on 16 vCPUs (Intel Xeon).", "Together these used 2.4 vCPU-hours."]}}